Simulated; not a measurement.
{"property": "core-level binding energies and their shifts (XPS)", "surface": "Si(100)-(2×1), with one Cl on each dimer atom", "species": "F2 (fluorine), after a reaction on the surface. It is split into 2 × F (bonded to the surface's Si). Within the adsorbate 1 F–F bond opened. Within the slab 1 Si–Si bond opened.", "structure_from": "r²SCAN+rVV10 in our DFT code relaxed it, after a search with a learned potential. That search was for the whole adsorbate and met this product on the way, so other products may lie lower, and the barrier to it wasn't calculated. In that functional it lies at -6.95 eV from the clean slab and the free adsorbate.", "series": ["Core levels of the products of the adsorption of the halogens on Si(100)-(2×1), with one Cl on each dimer atom, changing the halogen", "Core levels of the products of the adsorption of fluorinating gases on Si(100)-(2×1), with one Cl on each dimer atom, changing the gas", "Core levels of the products of the adsorption of F2 on the Cl-ended (100) faces of Si and Ge, changing the share of Ge", "Core levels of the products of the adsorption of F2 on Si(100), changing how the surface is ended"], "slab": "The slab was cut from the bulk crystal, with 7 atomic layers and an H-capped back. The lowest 2 layers and their H are held. Here its cell has 56 Si, 16 H, 8 Cl and 2 F in all, on 1.18 nm², which makes 0.85 of the added species per nm².", "definition": "A binding energy is the energy that takes one electron out of that atom's core shell, with the other electrons relaxed and the nuclei held, as in the main line of an X-ray photoelectron spectrum (XPS). It counts from the clean face's vacuum level, with the substrate's own lines held where they are on the clean face, as spectra are aligned in practice. A measured spectrum counts from the sample's Fermi level, and so lies several eV lower, so it's the distances between the lines here, the substrate's included, that compare with one. A shift is this line less the other, so that a positive one is a higher binding energy. Its initial-state part is the change in the depth of the shell's Kohn–Sham level without a hole, and its final-state part is the rest, which is negative where the hole is better screened. Satellites, multiplets and vibrations are left out.", "method": "Plane-wave PAW DFT in VASP 6.6.1, in r²SCAN, HSE06 and PBEsol, all on that one structure, with a cutoff of 450 eV, real-space projectors, Gaussian smearing of 0.05 eV, a shifted 2×2 mesh, and the Coulomb kernel cut off across the vacuum. The PAW files are Si_GW, H, Cl_GW and F. Each energy is the difference of two self-consistent total energies, with and without the hole (ΔSCF). The hole is spherical and has no spin, and the rest of the core is frozen. The runs have no spin. The electron leaves the slab. Our own classical correction turns the thin slab, with a hole in every cell, into a thick solid with one hole. It treats the hole as a charge in a layered dielectric (after Komsa and Pasquarello, Phys. Rev. Lett. 110, 095505, 2013), whose permittivity is the slab's own answer to a field in r²SCAN. With a hole the bands' fillings are held, with few or no empty bands, so VASP's warnings of too few bands and of their order are expected. The energy is minimised until a step gains under 3 meV, or for at most 16 steps (twice, if those still gain over 30), in PBEsol from the ground state's orbitals, and then in each other functional from the last one's. That aims at the state which grows out of the ground state, though where the hole pulls an empty level down, electrons can drift into it. HSE06 took one point of that mesh, plus r²SCAN's change from there to the whole mesh. Charges are Bader's, from critic2, and count the hole's own. They're only a rough guide to a shift, since a hole makes its atom's basin swell, and the border between two atoms of one element moves easily. So a species' gain of Bader electrons overstates what the hole draws from the slab, most of all where its atom is bonded to the surface. A bond here is a distance within about 0.4 Å of the sum of two covalent radii.", "scale": "The calculation gives only differences, so each functional is made to match one measured line of each element, which no shift depends on: F 1s at 694.31 eV in HF gas (as given by Beach, 1985); Si 2p3/2 at 107.1 eV in SiH4 gas (our estimate from the 107.3 eV that Ozaki et al., 2016 give for Si 2p, which we take for the doublet's centre).", "known_errors": "Our lab check was on bare and ended faces of Si, Ge, diamond and SiC, small organic molecules on Si and Ge, and bare III–V faces. r²SCAN missed 31 measured shifts between two lines of one element in one sample by 0.12 eV on average, or 25% of their mean size (HSE06 by 0.12 eV and PBEsol by 0.14 eV), and by 0.6 at most, and had the right sign in 24 of the 25 of 0.2 eV or more. It missed 6 distances between lines of unlike elements by 0.17 eV on average, or 0.06% (HSE06 by 0.16 eV and PBEsol by 0.24 eV), and by 0.3 at most. In a change of those from one species or surface to another it missed by 0.23 eV, or 25% of the changes' mean size. That met our own marks. On the molecules by which we chose the PAW files, r²SCAN's shifts differed on average from those of all-electron PySCF, whose whole core relaxes, by 0.03 eV for F (3%; 8 molecules; 0.01 eV in the final-state part alone) and 0.18 eV for Si (7%; 6 molecules; 0.11 eV in the final-state part alone). In tests on a few insulators and semiconductors, a line moved by 0.03 eV on average and 0.16 at most with the holes twice as far apart, at the same coverage (21 holes, in PBEsol); by 0.03 eV on average and 0.10 at most with a thicker slab (9 holes, in PBEsol); by 0.01 eV on average and 0.08 at most with a finer k-mesh (15 holes, in PBEsol); by 0.03 eV on average and 0.13 at most with a cutoff of 600 eV and exact projectors (9 holes, in r²SCAN). No shift of a surface species from a free molecule was checked against measurements, and such a one also has the error of the face's vacuum level. The lines are for this coverage, and include the field of the species in the other cells. In three PBEsol tests outside metals, a quarter of the coverage moved a line by 0.14 to 0.37 eV, or 14 to 27% of the species' change to the vacuum level. A line also depends on its structure: bonds 0.02 Å shorter moved one molecule's Hf 4f by 0.22 eV.", "substrate": {"about": "Its own lines are of a hole on one atom near the clean slab's middle, which is only 6 Å under its outermost atoms, moved by their initial-state shifts to the mean of that element's atoms there.", "binding_energy_eV": {"Si 2p3/2": {"r²SCAN": 104.93, "HSE06": 105.07, "PBEsol": 105.01}}, "standard_deviation_of_those_atoms'_levels_in_r²SCAN_eV": {"Si": 0.14}, "electronic_permittivity_in_the_slab's_middle_in_r²SCAN": 11.3, "change_of_the_vacuum_level_from_the_clean_face's_in_r²SCAN_eV": 0.02}, "lines": [{"line": "F 1s", "atom": "F1", "which_is": "F, bonded to Si of the surface", "atoms_like_it_with_itself": 1, "bond_lengths_ang": {"surface Si": [1.6]}, "height_over_the_clean_face's_outermost_heavy_atom_ang": -0.2, "binding_energy_eV": {"r²SCAN": 691.08, "HSE06": 691.01, "PBEsol": 690.97}, "shifts": [{"from": "free F2's F bonded to F", "eV": {"r²SCAN": -5.67, "HSE06": -5.72, "PBEsol": -5.87}, "initial-state_part_in_r²SCAN_eV": -2.68, "final-state_part_in_r²SCAN_eV": -2.99}], "in_r²SCAN": {"bader_charge_without_and_with_the_hole_e": [-0.84, -0.04], "species'_gain_of_bader_electrons_with_the_hole": 0.21, "correction_for_the_hole's_images_already_included_eV": 2.62}}, {"line": "F 1s", "atom": "F2", "which_is": "F, bonded to Si of the surface", "atoms_like_it_with_itself": 1, "bond_lengths_ang": {"surface Si": [1.64]}, "height_over_the_clean_face's_outermost_heavy_atom_ang": -2.1, "binding_energy_eV": {"r²SCAN": 691.81, "HSE06": 691.73, "PBEsol": 691.67}, "shifts": [{"from": "free F2's F bonded to F", "eV": {"r²SCAN": -4.94, "HSE06": -5.0, "PBEsol": -5.17}, "initial-state_part_in_r²SCAN_eV": -1.36, "final-state_part_in_r²SCAN_eV": -3.58}], "in_r²SCAN": {"bader_charge_without_and_with_the_hole_e": [-0.91, -0.13], "species'_gain_of_bader_electrons_with_the_hole": 0.21, "correction_for_the_hole's_images_already_included_eV": 2.45}}, {"line": "Si 2p3/2", "atom": "Si3", "which_is": "surface Si bonded to Cl and 2 Si, and to F of the species", "atoms_like_it_with_itself": 2, "bond_lengths_ang": {"Cl": [2.06], "Si": [2.37, 2.37], "species F": [1.6]}, "height_over_the_clean_face's_outermost_heavy_atom_ang": -1.7, "binding_energy_eV": {"r²SCAN": 106.9, "HSE06": 107.03, "PBEsol": 106.76}, "shifts": [{"from": "the substrate's own line", "eV": {"r²SCAN": 1.97, "HSE06": 1.96, "PBEsol": 1.75}, "initial-state_part_in_r²SCAN_eV": 1.33, "final-state_part_in_r²SCAN_eV": 0.64}], "in_r²SCAN": {"bader_charge_without_and_with_the_hole_e": [1.52, 0.79], "range_of_the_like_atoms'_initial-state_shifts_from_this_one_eV": [0.0, 0.2], "correction_for_the_hole's_images_already_included_eV": 2.44}}], "agreement_of_the_functionals": {"shifts_whose_sign_they_agree_on": 3, "shifts_whose_sign_they_disagree_on": 0, "their_mean_span": "0.22 eV, or 5% of the shifts' mean size"}, "clean_face's_top_atoms'_binding_energies_in_r²SCAN_eV": ["Si bonded to Cl and 3 Si, 1.9 Å deep: 105.80", "Si bonded to 4 Si, 3.2 Å deep: 104.85"], "structure": {"about": "In Å, with z along the outward normal. The atoms with lines are numbered, and the rest of the species and the slab's nearest atoms follow.", "cell_ang": [[10.872, 0.0, 0.0], [0.0, 10.872, 0.0], [0.0, 0.0, 22.0]], "atoms": ["F1 0.00 0.00 0.00", "F2 1.01 -0.99 -1.82", "Si3 -0.48 0.49 -1.45", "Si 2.17 -2.15 -1.76", "Cl -1.83 1.86 -0.70", "Si 0.94 1.79 -2.85", "Si -1.77 -0.92 -2.85", "Cl 2.44 -2.42 0.23", "Si 0.86 -3.69 -2.94", "Si 3.71 -0.84 -2.94", "Si -0.43 -2.23 -4.31", "Si 2.24 0.44 -4.31"]}, "run_times": ["the ground state of a slab in VASP, in PBEsol and then r²SCAN, with its answer to a field (82 atoms): 497 s on 16 vCPUs (AMD EPYC).", "the ground state of a slab in VASP, in PBEsol and then r²SCAN and then HSE06 (82 atoms): 574 s on 16 vCPUs (AMD EPYC).", "a core hole of a slab in VASP, in PBEsol and then r²SCAN, 3 runs (82 atoms): 183 to 398 s each on 16 vCPUs (AMD EPYC, Intel Xeon).", "a core hole of a slab in VASP, in PBEsol and then r²SCAN and then HSE06, 3 runs (82 atoms): 276 to 434 s each on 16 vCPUs (AMD EPYC, Intel Xeon)."]}